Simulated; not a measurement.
{"formula": "LaYRhGa", "space_group": "Amm2", "property": "electric field gradients and quadrupole couplings", "method": {"name": "r²SCAN", "program": "dft", "known_error": "In our tests on 74 crystals, 83 quadrupole couplings of various elements lay typically 10% from the measured ones, and within 25% four times in five, though small ones can be far off."}, "notes": ["The gradients are for atoms at rest. Vzz is the tensor's principal value of largest size. A coupling is the size of eQVzz/h, for the isotope's tabulated quadrupole moment Q (Stone, IAEA, INDC(NDS)-0833, 2021)."], "caution": "Some of these results are doubtful; see the notes after them.", "values": {"sites": {"La": {"Vzz_1e21_V_per_m2": 17.5, "asymmetry": 0.28, "isotope": "139La", "quadrupole_coupling_size_MHz": 87.3, "highest_NQR_line_MHz": 18.6}, "Y": {"Vzz_1e21_V_per_m2": -3.85, "asymmetry": 0.56}, "Rh": {"Vzz_1e21_V_per_m2": -16.0, "asymmetry": 0.84}, "Ga": {"Vzz_1e21_V_per_m2": -1.48, "asymmetry": 0.77, "Vzz_axis": "along c", "isotope": "69Ga", "quadrupole_coupling_size_MHz": 6.13, "highest_NQR_line_MHz": 3.36}}}, "structure": {"cell": {"a": 4.394, "b": 4.394, "c": 10.049}, "sites": [["La", "2a", 0, 0, 0], ["Y", "2b", 0.5, 0, 0.2942], ["Rh", "2a", 0, 0, 0.7457], ["Ga", "2b", 0.5, 0, 0.598]], "relaxed_in": "r²SCAN", "starting_structure": "a calculated one from the Alexandria database"}, "ground_state": {"method": "r²SCAN", "program": "dft", "energy_above_hull_meV_per_atom": 51, "magnetic_order": "none"}, "notes_on_the_results": {"notes": ["By Löwdin's projections, Ga's p orbital along the axis of Vzz holds 0.93 electrons, and the two across it 0.82 each on average. These counts move charge from anions to cations, so they compare only between sites with like neighbours, and to about 0.03 electron. In our tests an imbalance of under 0.2 electron followed the gradient poorly.", "At La, Y and Rh, a coarser mesh of k-points may change the gradient by up to a quarter, or by 0.04 × 10²¹ V/m² where it is small.", "Where the asymmetry is near 1, Vzz's sign and axis say little."]}, "run_times": {"this_property": ["r²SCAN single point with electric field gradients, 2 runs (4 atoms): 26 s (4,320 k-points) and 49 s (10,890 k-points) on 16 vCPUs (AMD EPYC).", "r²SCAN single point (4 atoms, 2,160 k-points): 48 s on 4 vCPUs (AMD EPYC).", "Together these used 23 vCPU-minutes."]}}